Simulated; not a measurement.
{"formula": "Cu2GeS3", "space_group": "Cc", "property": "point defect", "of": {"defect": "F on S's site", "site": ["S", "4a", 0.3796, 0.0824, 0.1328]}, "method": {"name": "HSE06 supercell at one k-point, with the atoms held where r²SCAN left them after a search in PBEsol, and corrected for its size", "program": "VASP 6.6.1, with our DFT code for the band gap and the permittivities, and pydefect 0.10.1 for the correction", "known_error": "Twenty donors' levels were 0.13 eV from measured ones on average, but the eight deeper than 0.1 eV were 0.3 off and the worst 1.2."}, "notes": ["Only the nearest neighbours are listed, so longer bonds may be left out.", "The remaining notes are on the crystal's structure and ground state.", "r²SCAN puts Cu's and Ag's filled d levels too high, so such a compound's gap is typically 0.6 to 1.1 eV too narrow, and can close."], "caution": "Some of these results are doubtful; see the notes after them.", "values": {"host_band_gap_eV": 1.19, "stable_charges": null, "transition_levels": [{"charges": "0/-1", "above_valence_band_eV": null, "below_conduction_band_eV": null}]}, "structure": {"cell": {"a": 6.423, "b": 11.211, "c": 6.443, "beta": 109.05}, "sites": [["Cu", "4a", 0, 0.0848, 0], ["Cu", "4a", 0.0043, 0.2521, 0.4993], ["Ge", "4a", 0.02, 0.4126, 0.0186], ["S", "4a", 0.3796, 0.0824, 0.1328], ["S", "4a", 0.3807, 0.2471, 0.6259], ["S", "4a", 0.384, 0.4155, 0.1243]], "relaxed_in": "r²SCAN", "starting_structure": "a calculated one from the Materials Project"}, "ground_state": {"method": "r²SCAN", "program": "our DFT code", "energy_above_hull_meV_per_atom": 9, "magnetic_order": "none"}, "notes_on_the_results": {"notes": ["Charges from +1 to −1 were calculated, in a supercell of 48 atoms whose images lie 9.8 Å apart. There, at one mean-value k-point, away from Γ, VASP relaxed nine defect structures with PBEsol, and then, with r²SCAN, the best at each charge that the defect held. A relaxation stops, often at its first step in the second functional, once it is predicted to gain under 4 meV more in the first or 8 meV in the second, and that gain is counted. One that runs out of steps may have up to 50 meV left. The size correction (after Kumagai and Oba) uses a static permittivity of 10.9 to 13.5 by axis, from our DFT code's perturbation theory with r²SCAN. That functional gives this crystal a direct gap of only 0.43 eV, so the permittivity is a rough one, from a coarse k-mesh that avoids the points of high symmetry. Of three sites it is on the one that is lowest at a charge of +1, by 0.06 and 0.20 eV in PBEsol. Its other charges were started only there, and on another site its levels may differ.", "VASP then ran HSE06 on two of the defect's structures and on the perfect cell, with the atoms held. Those are the states that were stable in r²SCAN or might become so, and the hybrid hasn't tested any other charge. The valence-band top is the perfect cell's highest level, moved by r²SCAN's step from its k-point to the true top, and the gap of 1.2 eV is HSE06's by our DFT code.", "As the Fermi level rises through the gap, the defect's charge seems to go from 0 to −1. (0/−1) isn't settled, and came out shallow: no deeper state of its hole was found, and a hydrogen-like model with a calculated band mass of 0.59 free-electron masses binds it by roughly 0.055 eV. No positive state was found to be stable in the gap.", "Counting from the valence-band top, the study from r²SCAN's energies, in the same gap, has (0/−1) shallow, about 0.055 eV from the valence-band top by a hydrogen-like model. Not all of that study's levels are settled.", "At a charge of −1, it has 1 Ge at 1.79 Å, where S had 2 Cu at 2.30 Å and 2 Ge at 2.33 to 2.35 Å (of which 2 Cu are now 2.96 to 3.23 Å away and 1 Ge is now 2.60 Å away), and lies 0.9 Å off the site.", "In HSE06 some of the charge is in a band at a charge of 0, so that state is left out.", "These further numbers aren't settled. A state at a charge of 0 isn't counted, since some of the charge is in a band. If it is counted, then by HSE06's own states, at 0 and −1, (0/−1) lies 0.33 eV above the valence-band top. The energy of so spread a hole depends on the cell. At its one k-point, the perfect crystal's highest filled level lies 0.07 eV below the valence-band top, and the hole gains up to 0.15 eV by exchange with itself.", "The study in r²SCAN has this doubt. By a count of its electrons it could be a donor, but no run at a positive charge gave a state that is counted. r²SCAN's valence band lies above HSE06's, and may cover a donor level. So any level near that band may be wrong, and a positive charge may be stable."]}, "run_times": {"this_property": ["Our DFT code, r²SCAN single point (12 atoms, 36 k-points): 11 s on 4 vCPUs (AMD EPYC).", "Our DFT code, HSE06 single point with band energies (12 atoms, 80 k-points, bands at 3 k-points): 2.4 min on 16 vCPUs (AMD EPYC).", "Our DFT code, r²SCAN single point with band energies (12 atoms, 100 k-points, bands at 4 k-points): 19 s on 4 vCPUs (AMD EPYC).", "Our DFT code, r²SCAN DFPT permittivity and Born charges with their ground state (12 atoms, 36 k-points): 2.9 min on 16 vCPUs (AMD EPYC).", "Our DFT code, r²SCAN DFPT Γ-point phonons with their ground state (12 atoms, 36 k-points): 16 min on 16 vCPUs (AMD EPYC).", "pydefect, finite-size charge corrections, 9 runs: 2 to 3 s each on 4 vCPUs (AMD EPYC), summing to 22 s.", "Its runs, timed or not, include those on the perfect crystal, and the semilocal search for the defect's structures."]}}